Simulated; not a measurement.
{"formula": "Mg7In2Ga", "space_group": "P3m1", "property": "orbital make-up of the electronic states", "method": {"name": "r²SCAN, with Löwdin's projections of the states", "program": "our DFT code", "known_error": "In our tests on 61 crystals, our DFT code and VASP agreed within 0.05 eV on a centre and 1 point on a share nine times in ten, but another choice of orbitals often changes a share by 10 to 60% of itself, and typically moves a centre by 0.1 eV, or by 0.3 for an early metal's d and 0.7 for a metal's p."}, "notes": ["Our DFT code projects the states on free atoms' orbitals, made orthogonal by Löwdin's method, and our own script averages over energy, so counts and shares are approximate.", "A shell's centre is the mean energy of the middle 80% of its filled states, over all its element's atoms, and its marks are the means around their 10% and 90% points. Its count includes its share of the bonds, so a formally empty shell has one too.", "Energies are from the Fermi level, and states are counted down to −17 eV. A shell may have gaps between its marks, so its centre is a mean and needn't be a level. Weight in a distant band can pull a mark far out, and the centre too.", "Densities of states are of both spins, and are converged to about 5%, except beside narrow peaks and in dips. Those at the Fermi level are averaged over about 0.1 eV, so beside a steep edge they take in its tail.", "The rest of the states lies in shells that aren't named, such as most elements' outer s, or in no orbital, as between the atoms. Most metals' empty p shells aren't projected on, so their neighbours' counts and shares take in part of that weight.", "These states are calculated without spin–orbit coupling, which would split In 5p."], "values": {"filled_shells": {"In 5s": {"electrons_per_atom": 1.6, "centre_eV": -5.92, "lower_mark_eV": -7.4, "upper_mark_eV": -2.4}, "In 5p": {"electrons_per_atom": 4.0, "centre_eV": -2.07, "lower_mark_eV": -4.2, "upper_mark_eV": -0.4}, "Ga 4s": {"electrons_per_atom": 1.7, "centre_eV": -6.39, "lower_mark_eV": -8.0, "upper_mark_eV": -2.6}, "Ga 4p": {"electrons_per_atom": 3.9, "centre_eV": -2.32, "lower_mark_eV": -4.5, "upper_mark_eV": -0.5}}, "states_at_the_fermi_level_per_eV_per_atom": 0.32, "mean_states_per_eV_per_atom_in_ranges_from_the_fermi_level": {"−1.5 to 0 eV": 0.39, "−0.3 to 0 eV": 0.36, "0 to 0.3 eV": 0.28, "0 to 1.5 eV": 0.29}, "shares_at_the_fermi_level_percent": {"In 5p": 49, "Ga 4p": 18, "In 5s": 2, "Ga 4s": 1, "the rest": 31}, "states_at_the_fermi_level_per_eV_per_atom_of_its_element": {"In 5s": 0.027, "In 5p": 0.78, "Ga 4s": 0.039, "Ga 4p": 0.56}}, "structure": {"cell": {"a": 4.798, "c": 11.667}, "sites": [["Mg", "1a", 0, 0, 0], ["Mg", "1a", 0, 0, 0.2536], ["Mg", "1a", 0, 0, 0.5155], ["Mg", "1b", "1/3", "2/3", 0.1442], ["Mg", "1b", "1/3", "2/3", 0.677], ["Mg", "1c", "2/3", "1/3", 0.347], ["Mg", "1c", "2/3", "1/3", 0.847], ["In", "1a", 0, 0, 0.7583], ["In", "1b", "1/3", "2/3", 0.4144], ["Ga", "1c", "2/3", "1/3", 0.0963]], "relaxed_in": "r²SCAN", "starting_structure": "a calculated one from the Alexandria database"}, "ground_state": {"method": "r²SCAN", "program": "our DFT code", "energy_above_hull_meV_per_atom": 47, "magnetic_order": "none"}, "notes_on_the_results": {"notes": ["Within 1.5 eV of the Fermi level the density of states, per eV and atom and averaged over about 0.1 eV, is highest (0.46) at −1.15 eV. Within 1.5 eV of the Fermi level it is lowest (0.24) at +0.35 eV."]}, "run_times": {"this_property": ["Our DFT code, r²SCAN single point with density of states (10 atoms, 243 k-points, 1,536-point k-mesh for the density of states): 26 s on 16 vCPUs (AMD EPYC)."]}}